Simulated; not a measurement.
{"formula": "PrSi", "space_group": "Pnma", "property": "electric field gradients and quadrupole couplings", "method": {"name": "r²SCAN", "program": "our DFT code", "known_error": "In our tests on 74 crystals, 83 quadrupole couplings of various elements lay typically 10% from the measured ones, and within 25% four times in five, though small ones can be far off."}, "notes": ["The gradients are for atoms at rest. Vzz is the tensor's principal value of largest size.", "In our tests on five metals of lanthanides with 4f in the core, each relaxed in both codes, our DFT code's and VASP's gradients at atoms other than the lanthanide and Pt differed by up to a quarter, and small ones and their asymmetries by more.", "The remaining notes are on the crystal's structure and ground state.", "Pr is calculated as trivalent, with its 4f electrons held in the core, so their moment and levels are left out. Its PAW file is pslibrary's, regenerated with an added f projector that was set by agreement with VASP."], "caution": "Some of these results are doubtful; see the notes after them.", "values": {"sites": {"Pr": {"Vzz_1e21_V_per_m2": null}, "Si": {"Vzz_1e21_V_per_m2": -2.93, "asymmetry": 0.67, "Vzz_axis": "at 87° to its shortest bond (to Si)"}}}, "structure": {"cell": {"a": 8.358, "b": 3.967, "c": 5.985}, "sites": [["Pr", "4c", 0.1794, 0.25, 0.1133], ["Si", "4c", 0.0345, 0.25, 0.6192]], "relaxed_in": "r²SCAN", "starting_structure": "a calculated one from the Materials Project"}, "ground_state": {"method": "r²SCAN", "program": "our DFT code", "energy_above_hull_meV_per_atom": 0, "magnetic_order_without_4f_moments": "none"}, "notes_on_the_results": {"notes": ["In 10²¹ V/m², Vzz comes out as +4.22 (asymmetry 0.89) at Pr. That isn't given as a value, since the 4f electrons are frozen as a round shell, which leaves out their own gradient.", "By Löwdin's projections, Si's p orbital along the axis of Vzz holds 1.12 electrons, and the two across it 0.94 each on average. These counts move charge from anions to cations, so they compare only between sites with like neighbours, and to about 0.03 electron. In our tests an imbalance of under 0.2 electron followed the gradient poorly.", "Where the asymmetry is near 1, Vzz's sign and axis say little."]}, "run_times": {"this_property": ["Our DFT code, r²SCAN single point with electric field gradients, 2 runs (8 atoms): 7 s (960 k-points) and 10 s (1,960 k-points) on 16 vCPUs.", "Our DFT code, r²SCAN single point (8 atoms, 432 k-points): 13 s on 4 vCPUs (AMD EPYC).", "Together these used 5.4 vCPU-minutes."]}}